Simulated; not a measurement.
{"formula": "RbNa4I5", "space_group": "C2/m", "property": "relaxed structure and formation energy", "method": {"name": "r²SCAN+rVV10", "program": "our DFT code"}, "notes": ["A learned potential took the relaxation's first steps, and DFT finished it. No distortion of lower symmetry was looked for, except any that an order of spins or orbitals brings, so the crystal may be unstable against one.", "The values with spin–orbit coupling rest on a further run, with no atom moved. All the others leave it out. In our tests on six compounds, our DFT code and VASP differed by 0.01 eV per atom on average in the coupling's effect on the formation energy.", "The hull is built from a list of measured and predicted phases of these elements, in the same method. Most of those were relaxed by a learned potential and then loosely by DFT, which in a few left the potential's cell as it was.", "A label such as Na1 counts that element's sites, in the structure's order.", "The formation energy is relative to bcc Rb, bcc Na and solid I₂.", "Our list of phases has no other structure of this formula, so none was compared.", "The gap of a halide in r²SCAN+rVV10 is typically 25 to 35% too narrow, by our tests.", "With spin–orbit coupling a gap in r²SCAN+rVV10 is usually too narrow, so it needn't be nearer the real one than the gap without."], "values": {"formation_energy_eV_per_atom": -1.499, "energy_above_hull_meV_per_atom": 20, "cohesive_energy_eV_per_atom": 2.76, "band_gap_eV": 4.3, "gap_is_direct": true, "least_direct_gap_eV": 4.3, "density_g_per_cm3": 3.77, "volume_Å3_per_atom": 35.8, "magnetic_order": "none", "formation_energy_with_spin_orbit_eV_per_atom": -1.485, "band_gap_with_spin_orbit_eV": 3.98, "least_direct_gap_with_spin_orbit_eV": 3.98, "dimensions_of_bonding": 3, "is_polar": false, "nearest_neighbours_Å": {"Na–I": 3.16, "Rb–I": 3.49}, "neighbours": {"Rb": "6 I (2 at 3.49 and 4 at 3.52 Å) [RbI₆ octahedron, angles 82 to 98°]", "Na1": "6 I (2 at 3.16, 3 at 3.25 and 1 at 3.42 Å) [NaI₆ octahedron, angles 84 to 98°]", "Na2": "6 I at 3.18 to 3.29 Å [NaI₆ octahedron, angles 85 to 96°]", "I1": "6 Na (4 at 3.24 and 2 at 3.25 Å)", "I2": "5 Na (1 at 3.18, 2 at 3.25 and 2 at 3.29 Å) and 1 Rb at 3.49 Å", "I3": "4 Na (2 at 3.16, 1 at 3.25 and 1 at 3.42 Å) and 2 Rb at 3.52 Å"}, "lowest_mixture_of_other_formulas": [{"formula": "NaI", "space_group": "Fm-3m", "share_of_atoms": 0.8, "formation_energy_eV_per_atom": -1.472, "structure_is_from": "the Materials Project"}, {"formula": "RbI", "space_group": "Fm-3m", "share_of_atoms": 0.2, "formation_energy_eV_per_atom": -1.71, "structure_is_from": "the Materials Project"}], "energy_above_that_mixture_meV_per_atom": 20}, "structure": {"cell": {"a": 15.452, "b": 4.623, "c": 11.526, "beta": 119.58}, "sites": [["Rb", "2a", 0, 0, 0], ["Na", "4i", 0.2024, 0, 0.7887], ["Na", "4i", 0.4059, 0, 0.6009], ["I", "2c", 0, 0, 0.5], ["I", "4i", 0.2074, 0, 0.3191], ["I", "4i", 0.3874, 0, 0.1154]], "relaxed_in": "r²SCAN+rVV10", "before_relaxation": {"source": "a calculated one from the Alexandria database", "space_group": "C2/m", "cell": {"a": 15.778, "b": 4.71, "c": 11.778, "beta": 119.42}, "sites": [["Rb", "2a", 0, 0, 0], ["Na", "4i", 0.1996, 0, 0.7861], ["Na", "4i", 0.4041, 0, 0.5987], ["I", "2c", 0, 0, 0.5], ["I", "4i", 0.2072, 0, 0.318], ["I", "4i", 0.3888, 0, 0.1179]]}}, "notes_on_the_results": {"notes": ["Through its 6 I, Na1 shares edges with 9 Na, and corners with 4 Na (Na–I–Na 168 to 180°). Through its 6 I, Na2 shares edges with 10 Na, and corners with 5 Na (Na–I–Na 168 to 180°). That count leaves out Rb.", "The relaxed crystal is itself among the listed phases, one from Alexandria.", "No moments survive from a start with parallel spins.", "The band gap is direct, at Γ."], "on_the_method": {"known_error": "On compounds with a large volume per atom in our tests, it missed measured formation enthalpies by 0.06 eV per atom and volumes by 1.7% on average. Its competing phases and elements may have used any of our builds. Put on one zero, their energies agreed within 0.13 meV per atom in nine of ten, but about one magnetic run in fifty ended in another state."}}, "run_times": {"relaxation_and_ground_state": ["The learned potential PET-MAD, first guess at the structure, which DFT may not use (10 atoms): 15 s on 4 vCPUs (Intel Xeon).", "Our DFT code, r²SCAN+rVV10 single point, 2 runs (10 atoms): 12 s (30 k-points, spin-polarised) and 15 s (24 k-points) on 4 vCPUs (Intel Xeon).", "Our DFT code, r²SCAN+rVV10 relaxation, 2 runs (10 atoms): 7 s (108 k-points, 2 steps) and 8 s (30 k-points, 5 steps) on 16 vCPUs (Intel Xeon).", "Our DFT code, r²SCAN+rVV10 single point with band energies (10 atoms, 30 k-points, bands at 63 k-points): 9 s on 16 vCPUs (Intel Xeon).", "Our DFT code, r²SCAN+rVV10 single point with band energies (10 atoms, 30 k-points, bands at 5 k-points): 17 s on 4 vCPUs (Intel Xeon).", "Our DFT code, r²SCAN+rVV10+SOC single point with band energies, 2 runs (10 atoms, 24 k-points): 9 s (with a search for the band edges over many further k-points) and 10 s (bands at 10 k-points) on 16 vCPUs (Intel Xeon).", "Together these used 15 vCPU-minutes."]}}